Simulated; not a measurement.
{"material": "amorphous SiO₂/largely crystalline HfO₂ with an oxide layer of 50% Al and 50% Sc", "family": "dipole layers between amorphous silica and largely crystalline hafnia", "design": {"dopant": "Sc", "codopant": "Al", "share": 50}, "added_cations_1e14_per_cm2": {"Al": 3.63, "Sc": 3.63}, "method": "Learned potentials made this structure. NEP89 quenched the two films, and PET-MAD relaxed them, and then, with every mass set to 25 u, melted the middle of the stack at 5000 K, held it at 3200 K for 4.5 ps, cooled it to 1400 K in 9 ps and then to 100 K, and relaxed it. r²SCAN at 500 eV (PAW, Γ point, dipole correction) then relaxed it for up to 12 steps, towards 0.12 eV/Å. Atoms tagged 0 stayed where the potentials put them, and those tagged 2 moved as one body. The undoped stacks' and crystalline oxides' values were calculated beforehand in the DFT code, with the same PAW files. A threshold shift is the vacuum step of a blank, which is the same stack with a layer of HfO₂, less this stack's.", "check_against_measurements": "This method missed its check: for six elements, differences between mean shifts were 0.32 V off, where 0.25 was allowed and predicting no change gives 0.44. That supports a large change's direction, and not its size. The other quantities are unchecked. Measured with Al alone, in other stacks: +40 mV for each 10¹⁴/cm² (Suarez-Segovia et al., IEEE Electron Device Letters), and +0.12 V for 0.56 nm of its oxide (Zheng et al., IEEE Transactions on Electron Devices, 2022). Measured with Sc alone, in other stacks: −0.05 V for a whole film of its oxide, with fixed charge taken out (Adachi et al., ECS Transactions 11(4), 157, 2007).", "limits": "There is no silicon channel, gate metal or fixed charge, and the layer was put at the interface by hand. The potentials have no explicit long-range electrostatics. PET-MAD's energies favour large dipoles more than r²SCAN's do, so it probably exaggerates differences between layers. The slab's free faces can set its gap. The melt's height is fixed by an assumed volume for each oxide, which the added thickness mostly repeats.", "note": "This is one small glass. Its step scatters from glass to glass by 0.6 to 1.2 V, depending on the layer, so only the mean of many is a prediction. A state's shares are as the DFT code divides it among the atoms, and another division would give other shares.", "zero_of_the_shifts": "The blank only adds HfO₂ to HfO₂, which should shift nothing, yet its vacuum step lies 0.26 ± 0.05 V from that of the stack with no layer, for an unknown cause. So the zero of these shifts is unsure by about that much, and those from the blank were mostly more negative than the measured ones. This layer's mean shift is negative from the blank and positive from the stack with no layer, so the calculation doesn't show which way it moves a threshold.", "threshold_shift_of_all_cells_V": {"mean": -0.108, "standard_error": 0.071, "cells": 127, "mean_from_the_stack_with_no_layer": 0.156}, "r2SCAN": {"vacuum_step_hafnia_less_silica_eV": -0.864, "slab_gap_eV": 4.073, "highest_filled_state_shares": {"O": 0.95, "Si": 0.0, "Hf": 0.05, "Sc": 0.0, "Al": 0.0}, "lowest_empty_state_shares": {"O": 0.21, "Si": 0.02, "Hf": 0.03, "Sc": 0.74, "Al": 0.01}, "threshold_shift_V": -0.729, "largest_force_left_eV_per_angstrom": 0.083, "dopants": {"Al": {"effective_coordination_number": 3.95, "oxygen_bond_angstrom": 1.765, "share_of_its_oxygens_on_Si": 0.47, "share_of_its_oxygens_on_Hf": 0.47}, "Sc": {"effective_coordination_number": 4.18, "oxygen_bond_angstrom": 2.05, "share_of_its_oxygens_on_Si": 0.44, "share_of_its_oxygens_on_Hf": 0.44}}, "Si_O_Si_bridges": 41, "oxygens_on_one_Si": 14, "O_O_bonds": 0}, "structure_from_the_learned_potentials": {"cell_angstrom": [10.5, 10.5, 28.0], "elements": "O O O Si O Si O Si O O O Si Si O Si O Si O O Si O O O Si Si O O O Si Si O Si O Si O Si O Si O Si O O Si O Si O O O O Si O O O O O O O O O O Si O Si O Si O O O O O Si O O O O O Hf O Hf Hf Hf Hf O O O O Hf O O Hf O O Hf O O Hf O O Hf O O O Hf O O O O Hf O Hf Hf O O O Hf O Hf O Hf O Hf O O Hf O O O O O O O O O O Hf Hf O Hf O Hf O O Hf O Sc Sc O Sc O O O O O Al Sc O O Al O O O Al Al O", "tags": "00010110010111000001011011011100011010101001101101001010110000110101000111112111221121212222221222112111212122122211121211122221211211212212211211111111111111111111", "positions_angstrom": [[5.747, 2.725, 7.428], [1.735, 3.892, 5.46], [0.318, 4.396, 7.606], [6.573, 2.752, 8.824], [6.294, 5.914, 7.288], [5.616, 4.322, 16.582], [1.497, 3.534, 14.422], [0.259, 4.372, 5.979], [9.318, 0.576, 5.198], [9.577, 9.469, 15.703], [5.131, 6.697, 5.193], [8.303, 0.847, 10.212], [0.755, 4.985, 9.052], [1.312, 5.467, 12.45], [8.843, 1.992, 5.858], [10.344, 5.91, 5.576], [7.461, 5.685, 8.39], [9.013, 8.357, 5.838], [1.593, 8.544, 7.562], [6.355, 9.444, 10.781], [6.5, 4.325, 5.238], [5.73, 9.164, 9.346], [6.136, 0.35, 15.734], [5.953, 2.95, 5.839], [1.7, 7.9, 9.098], [10.115, 5.313, 10.256], [3.918, 0.04, 8.425], [1.487, 3.928, 10.129], [8.674, 7.975, 13.385], [4.274, 8.983, 8.709], [9.634, 3.344, 5.368], [9.035, 6.769, 6.04], [1.346, 0.962, 8.23], [2.228, 4.892, 13.758], [5.835, 2.631, 12.949], [6.416, 5.857, 5.659], [0.744, 8.214, 10.355], [2.049, 9.017, 6.08], [5.69, 2.697, 10.234], [10.226, 0.905, 8.261], [7.116, 6.405, 9.811], [4.352, 7.884, 7.531], [3.193, 3.701, 6.188], [1.649, 6.298, 8.791], [6.933, 6.663, 11.414], [0.735, 9.336, 5.222], [3.161, 8.361, 9.699], [8.392, 7.076, 12.04], [9.304, 1.963, 7.427], [6.227, 1.903, 11.576], [8.743, 6.346, 7.613], [9.842, 10.011, 7.534], [7.383, 8.559, 14.075], [4.4, 3.028, 5.275], [7.375, 1.339, 8.959], [3.531, 5.275, 6.669], [6.234, 5.472, 12.21], [3.707, 4.583, 13.296], [7.236, 1.981, 5.523], [2.794, 10.474, 6.187], [9.833, 9.723, 5.934], [7.792, 6.409, 5.085], [0.488, 4.425, 11.369], [10.253, 3.391, 12.31], [3.943, 6.858, 6.295], [9.846, 0.975, 9.825], [7.516, 4.09, 8.708], [7.916, 9.81, 10.557], [2.828, 7.73, 5.482], [3.059, 2.506, 7.31], [2.815, 0.906, 7.54], [6.088, 8.095, 11.631], [4.295, 10.436, 17.912], [1.922, 8.21, 13.754], [0.411, 3.16, 17.257], [1.961, 0.504, 18.608], [0.457, 5.584, 22.485], [4.196, 5.041, 16.966], [9.116, 4.146, 17.105], [0.495, 1.842, 18.829], [2.208, 8.248, 21.38], [7.456, 5.584, 22.485], [8.063, 2.306, 17.0], [0.257, 1.251, 14.304], [7.458, 6.836, 20.901], [7.158, 10.231, 18.075], [9.206, 8.247, 21.383], [5.73, 2.365, 19.269], [7.455, 4.112, 21.097], [5.704, 2.997, 21.387], [0.456, 9.363, 21.097], [9.205, 4.436, 22.912], [7.458, 0.332, 22.491], [7.454, 1.586, 20.909], [3.915, 7.903, 17.306], [0.457, 0.331, 22.491], [5.711, 9.685, 22.912], [2.207, 4.434, 22.915], [2.038, 4.424, 16.757], [2.305, 2.902, 19.262], [7.459, 9.365, 21.094], [9.587, 0.41, 18.49], [7.24, 6.517, 18.771], [5.464, 2.712, 16.808], [5.702, 1.628, 22.864], [9.209, 8.022, 19.22], [2.205, 6.876, 22.853], [0.351, 6.665, 18.733], [5.706, 6.879, 22.855], [3.955, 5.584, 22.483], [7.034, 2.178, 15.303], [3.953, 4.111, 21.095], [9.204, 9.683, 22.915], [9.208, 1.626, 22.864], [2.453, 9.296, 17.801], [7.352, 7.857, 17.163], [5.643, 9.125, 17.062], [2.204, 1.624, 22.866], [8.942, 9.239, 17.572], [5.704, 4.438, 22.909], [3.91, 1.864, 18.408], [5.674, 8.007, 19.162], [2.151, 9.875, 15.874], [2.204, 2.994, 21.39], [0.456, 6.836, 20.9], [3.957, 6.837, 20.9], [2.209, 9.682, 22.91], [5.623, 5.451, 19.165], [9.209, 6.877, 22.857], [9.144, 2.867, 19.25], [2.116, 5.555, 18.434], [0.456, 1.584, 20.908], [0.159, 5.648, 16.694], [3.534, 0.357, 13.897], [9.204, 2.996, 21.389], [4.015, 6.511, 18.799], [3.954, 1.585, 20.908], [5.709, 8.248, 21.381], [9.114, 5.523, 18.692], [3.959, 0.331, 22.49], [3.961, 9.364, 21.097], [8.971, 3.544, 15.046], [7.549, 1.534, 18.809], [0.456, 4.111, 21.098], [5.978, 9.968, 13.989], [0.682, 7.377, 15.452], [9.846, 7.039, 14.056], [2.254, 1.34, 15.018], [9.683, 9.246, 12.94], [6.013, 4.21, 14.956], [7.852, 1.811, 11.429], [0.57, 8.185, 17.373], [7.983, 0.906, 14.084], [5.424, 4.367, 13.28], [0.654, 7.822, 12.279], [2.875, 2.488, 16.632], [2.205, 7.956, 19.321], [9.492, 10.497, 14.281], [5.766, 0.253, 11.673], [2.136, 5.828, 15.098], [4.783, 8.762, 15.049], [10.272, 2.949, 14.008], [3.153, 9.248, 14.528], [7.064, 4.943, 17.145]]}, "structure_after_r2SCAN": {"cell_angstrom": [10.5, 10.5, 28.0], "elements": "O O O Si O Si O Si O O O Si Si O Si O Si O O Si O O O Si Si O O O Si Si O Si O Si O Si O Si O Si O O Si O Si O O O O Si O O O O O O O O O O Si O Si O Si O O O O O Si O O O O O Hf O Hf Hf Hf Hf O O O O Hf O O Hf O O Hf O O Hf O O Hf O O O Hf O O O O Hf O Hf Hf O O O Hf O Hf O Hf O Hf O O Hf O O O O O O O O O O Hf Hf O Hf O Hf O O Hf O Sc Sc O Sc O O O O O Al Sc O O Al O O O Al Al O", "tags": "00010110010111000001011011011100011010101001101101001010110000110101000111112111221121212222221222112111212122122211121211122221211211212212211211111111111111111111", "positions_angstrom": [[5.747, 2.725, 7.428], [1.735, 3.892, 5.46], [0.318, 4.396, 7.606], [6.568, 2.759, 8.811], [6.294, 5.914, 7.288], [5.376, 4.24, 16.356], [1.229, 3.431, 14.13], [0.259, 4.372, 5.979], [9.318, 0.576, 5.198], [9.253, 9.676, 15.544], [5.131, 6.697, 5.193], [8.287, 0.867, 10.171], [0.756, 5.029, 9.013], [1.12, 5.45, 12.354], [8.843, 1.992, 5.858], [10.344, 5.91, 5.576], [7.461, 5.685, 8.39], [9.013, 8.357, 5.838], [1.593, 8.544, 7.562], [6.361, 9.453, 10.683], [6.5, 4.325, 5.238], [5.756, 9.139, 9.257], [5.909, 0.259, 15.451], [5.953, 2.95, 5.839], [1.709, 7.901, 9.079], [10.065, 5.427, 10.13], [3.918, 0.04, 8.425], [1.37, 3.926, 10.09], [8.554, 7.816, 13.378], [4.266, 8.984, 8.697], [9.634, 3.344, 5.368], [9.035, 6.769, 6.04], [1.346, 0.962, 8.23], [2.061, 4.749, 13.584], [5.742, 2.623, 12.856], [6.416, 5.857, 5.659], [0.674, 8.223, 10.251], [2.049, 9.017, 6.08], [5.639, 2.7, 10.174], [10.226, 0.905, 8.261], [7.067, 6.439, 9.764], [4.352, 7.884, 7.531], [3.193, 3.701, 6.188], [1.714, 6.296, 8.771], [6.828, 6.644, 11.358], [0.735, 9.336, 5.222], [3.159, 8.368, 9.698], [8.289, 6.914, 12.026], [9.304, 1.963, 7.427], [6.166, 1.883, 11.5], [8.743, 6.346, 7.613], [9.842, 10.011, 7.534], [7.238, 8.313, 14.073], [4.4, 3.028, 5.275], [7.361, 1.338, 8.912], [3.531, 5.275, 6.669], [6.0, 5.484, 12.05], [3.482, 4.407, 12.988], [7.236, 1.981, 5.523], [2.794, 10.474, 6.187], [9.833, 9.723, 5.934], [7.792, 6.409, 5.085], [0.306, 4.45, 11.256], [9.938, 3.439, 12.083], [3.943, 6.858, 6.295], [9.836, 0.994, 9.818], [7.516, 4.09, 8.708], [7.918, 9.824, 10.505], [2.828, 7.73, 5.482], [3.059, 2.506, 7.31], [2.815, 0.906, 7.54], [6.084, 8.141, 11.585], [4.031, 10.382, 17.582], [1.782, 8.066, 13.529], [0.129, 2.964, 16.883], [1.717, 0.466, 18.325], [0.194, 5.606, 22.144], [3.966, 4.89, 16.858], [8.864, 4.041, 16.869], [0.207, 1.734, 18.499], [1.945, 8.271, 21.04], [7.193, 5.607, 22.144], [7.808, 2.21, 16.684], [-0.055, 1.23, 13.958], [7.194, 6.859, 20.561], [6.852, 10.191, 17.799], [8.943, 8.27, 21.042], [5.461, 2.363, 18.924], [7.191, 4.135, 20.757], [5.44, 3.019, 21.046], [0.192, 9.385, 20.757], [8.942, 4.459, 22.572], [7.194, 0.354, 22.15], [7.191, 1.608, 20.569], [3.626, 7.839, 16.957], [0.193, 0.354, 22.151], [5.448, 9.707, 22.572], [1.943, 4.457, 22.574], [1.81, 4.244, 16.705], [2.028, 2.942, 18.821], [7.196, 9.388, 20.753], [9.252, 0.362, 18.321], [7.004, 6.476, 18.474], [5.232, 2.609, 16.454], [5.438, 1.651, 22.523], [8.973, 7.991, 18.911], [1.941, 6.899, 22.512], [0.108, 6.638, 18.432], [5.443, 6.902, 22.514], [3.692, 5.607, 22.142], [6.755, 2.105, 14.99], [3.69, 4.134, 20.754], [8.941, 9.706, 22.575], [8.945, 1.649, 22.523], [2.204, 9.267, 17.463], [7.096, 7.809, 16.875], [5.376, 9.066, 16.76], [1.94, 1.647, 22.525], [8.623, 9.228, 17.31], [5.44, 4.461, 22.568], [3.657, 1.798, 18.077], [5.392, 8.003, 18.816], [1.905, 9.842, 15.548], [1.941, 3.016, 21.049], [0.193, 6.858, 20.559], [3.693, 6.859, 20.559], [1.946, 9.705, 22.57], [5.393, 5.467, 18.954], [8.945, 6.9, 22.516], [8.882, 2.885, 18.883], [1.879, 5.543, 18.264], [0.193, 1.607, 20.567], [0.02, 5.482, 16.478], [3.132, 0.354, 13.511], [8.941, 3.019, 21.048], [3.776, 6.486, 18.504], [3.69, 1.608, 20.567], [5.446, 8.271, 21.04], [8.872, 5.506, 18.373], [3.695, 0.354, 22.15], [3.698, 9.387, 20.756], [8.659, 3.472, 14.759], [7.27, 1.495, 18.49], [0.193, 4.134, 20.757], [5.963, 9.777, 13.739], [0.717, 7.141, 15.258], [9.74, 6.92, 14.026], [1.937, 1.304, 14.68], [9.484, 9.106, 12.844], [5.742, 4.29, 14.751], [7.79, 1.84, 11.354], [0.35, 8.097, 17.017], [7.656, 0.738, 13.756], [5.203, 4.355, 13.094], [0.468, 7.723, 12.131], [2.662, 2.377, 16.314], [1.943, 7.973, 18.996], [9.228, 10.475, 14.026], [5.712, 0.246, 11.54], [2.097, 5.621, 14.954], [4.545, 8.751, 14.717], [9.99, 2.929, 13.754], [2.935, 9.256, 14.2], [6.817, 4.824, 16.953]]}, "run_times": ["melt and quench of 2 cells with the learned potential PET-MAD, 64 runs (164 atoms): 2,060 to 5,225 s each on 4 vCPUs (AMD EPYC, Intel Xeon).", "r²SCAN relaxation, 128 runs (164 atoms): 98 to 963 s each on 16 vCPUs (AMD EPYC, Intel Xeon).", "HSE06 single point, 4 runs (164 atoms): 377 to 1,376 s each on 16 vCPUs (AMD EPYC, Intel Xeon)."]}